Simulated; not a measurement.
{"formula": "Ca4Pd2Zn3", "space_group": "C2/m", "property": "relaxed structure and formation energy", "method": {"name": "r²SCAN", "program": "dft", "known_error": "On alloys and other crystals with few anions or none in our tests, it missed measured formation enthalpies by 0.05 eV per atom and volumes by 1.5% on average. Its competing phases and elements may have used any of our builds. Put on one zero, their energies agreed within 0.13 meV per atom in nine of ten, but about one magnetic run in fifty ended in another state."}, "notes": ["A learned potential took the relaxation's first steps, and DFT finished it. No distortion of lower symmetry was looked for, except any that an order of spins or orbitals brings, so the crystal may be unstable against one.", "The hull is built from a list of measured and predicted phases of these elements, in the same method. Most of those were relaxed by a learned potential and then loosely by DFT, which in a few left the potential's cell as it was.", "In our tests the cohesive energies of 22 transition metals missed by 0.4 eV per atom on average, and a compound carries its elements' errors in proportion.", "The states at the Fermi level are averaged over about 0.1 eV.", "A label such as Ca1 counts that element's sites, in the structure's order.", "The formation energy is relative to fcc Ca, fcc Pd (ferromagnetic in r²SCAN, unlike the real metal; the moments lower that metal by about 10 meV per Pd atom) and hcp Zn.", "Our list of phases has no other structure of this formula, so none was compared."], "values": {"formation_energy_eV_per_atom": -0.462, "energy_above_hull_meV_per_atom": 49, "cohesive_energy_eV_per_atom": 2.79, "band_gap_eV": 0.0, "states_at_fermi_level_per_eV_per_atom": 0.53, "unenhanced_sommerfeld_coefficient_mJ_per_K2_per_mol_of_atoms": 1.24, "density_g_per_cm3": 4.41, "volume_Å3_per_atom": 23.83, "magnetic_order": "none", "dimensions_of_bonding": 3, "is_polar": false, "nearest_neighbours_Å": {"Pd–Zn": 2.58, "Ca–Pd": 2.88}, "neighbours": {"Ca1": "3 Pd (2 at 3.02 and 1 at 3.23 Å), 4 Zn (1 at 3.24, 2 at 3.28 and 1 at 3.42 Å) and 5 Ca (1 at 3.58, 2 at 3.59 and 2 at 3.73 Å)", "Ca2": "2 Pd at 2.88 and 3.10 Å, 6 Zn (2 at 3.19, 2 at 3.22 and 2 at 3.27 Å) and 4 Ca (1 at 3.43, 1 at 3.58 and 2 at 3.73 Å)", "Pd": "4 Zn (2 at 2.58 and 2 at 2.61 Å) and 5 Ca at 2.88 to 3.23 Å", "Zn1": "4 Pd at 2.61 Å, 2 Zn at 2.83 Å and 6 Ca (4 at 3.22 and 2 at 3.42 Å)", "Zn2": "2 Pd at 2.58 Å, 1 Zn at 2.83 Å and 7 Ca at 3.19 to 3.28 Å"}, "shortest_distances_of_other_pairs_Å": {"Pd–Pd": 3.28}, "lowest_mixture_of_other_formulas": [{"formula": "Ca3Pd2Zn2", "space_group": "Pbcm", "share_of_atoms": 0.648, "formation_energy_eV_per_atom": -0.583, "structure_is_by_analogy": true}, {"formula": "CaZn2", "space_group": "Imma", "share_of_atoms": 0.222, "formation_energy_eV_per_atom": -0.318, "structure_is_from": "the Materials Project"}, {"formula": "Ca5Pd2", "space_group": "C2/c", "share_of_atoms": 0.13, "formation_energy_eV_per_atom": -0.484, "structure_is_from": "the Materials Project"}], "energy_above_that_mixture_meV_per_atom": 49}, "structure": {"cell": {"a": 15.752, "b": 4.062, "c": 7.111, "beta": 109.51}, "sites": [["Ca", "4i", 0.2305, 0, 0.1898], ["Ca", "4i", 0.4254, 0, 0.6294], ["Pd", "4i", 0.4052, 0, 0.0481], ["Zn", "2a", 0, 0, 0], ["Zn", "4i", 0.0972, 0, 0.7303]], "relaxed_in": "r²SCAN", "before_relaxation": {"source": "a calculated one from the Alexandria database", "space_group": "C2/m", "cell": {"a": 15.905, "b": 4.086, "c": 7.13, "beta": 109.4}, "sites": [["Ca", "4i", 0.2308, 0, 0.1927], ["Ca", "4i", 0.4264, 0, 0.6334], ["Pd", "4i", 0.4027, 0, 0.0464], ["Zn", "2a", 0, 0, 0], ["Zn", "4i", 0.0986, 0, 0.7235]]}}, "notes_on_the_results": {"notes": ["No lower state came from starting with parallel or opposed spins."]}, "run_times": {"relaxation_and_ground_state": ["The learned potential PET-MAD, first guess at the structure, which DFT may not use (9 atoms): 16 s on 4 vCPUs (AMD EPYC).", "r²SCAN single point, 3 runs (9 atoms): from 13 s (160 k-points, light settings) to 20 s (48 k-points, spin-polarised) on 4 vCPUs (AMD EPYC), summing to 47 s.", "r²SCAN single point, 9 runs: from 8 s (9 atoms, 160 k-points, spin-polarised, light settings) to 34 s (18 atoms, 96 k-points, spin-polarised, light settings) on 16 vCPUs, summing to 2.6 min.", "r²SCAN relaxation, 2 runs (9 atoms, 6 steps): 13 s (200 k-points) and 20 s (432 k-points) on 16 vCPUs (AMD EPYC).", "r²SCAN single point with band energies (9 atoms, 225 k-points, bands at 282 k-points): 11 s on 16 vCPUs (AMD EPYC).", "Together these used 58 vCPU-minutes."]}}